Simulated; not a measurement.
{"subject": "Diffusion of Cl in place of Cu, with one Cu vacancy, along the coincidence interface of Al-terminated θ-CuAl2(001) with TiN(001)", "series": ["Vacancies, alone or with a guest, diffusing along the coincidence interface of Al-terminated θ-CuAl2(001) with TiN(001), in which the moving element changes", "Diffusion of Cl in place of Cu, with one Cu vacancy, along interfaces of CuAl2 (θ phase), in which the liner or cap changes"], "method": "Plane-wave PAW r²SCAN, at a cutoff of 510 eV, with no spin–orbit coupling, zero-point energy, tunnelling or entropy. The periodic cell has 136 sites and one defect, 8.5 Å from its images. Its size is fixed, as are the atoms at its second interface, 15.1 Å away through the CuAl2 and 8.5 Å on the other side. The perfect crystal's cell has 96 sites, and meshes that are about as dense. A learned potential proposed the defect's forms and the hops between them, some of several atoms at once, from 4.5 Å into the CuAl2, where heights are negative, to 1.0 Å beyond the interface. The guest wasn't tried on the sites of the TiN or inside that, where it may lie lower. An optimiser of ours then relaxed on r²SCAN's forces the forms that might be lowest, and the forms and saddles of the lowest routes, aiming at 0.03 eV/Å, on 5 k-points and with a Gaussian smearing of 0.25 eV. Those runs had no spin. It passed by those of the host's hops that the potential, corrected by the case's DFT results, put about 0.3 eV or more under their route's top. Hops in which atoms pass from site to site in a ring round the cell, or that take an antisite about half its width from the rest of the defect, were left out. Each relaxed hop was traced from end to end, in steps that move no atom by more than about 1 Å, so a short one may have no points but its ends and its top. No frequencies were calculated. Each energy is a single point on 35 k-points, with a search for lower electronic states, extrapolated from a smearing of 0.15 eV. There the program solves a few k-points and interpolates to the rest, and the search's trials take a coarser mesh. The other methods are such single points on r²SCAN's deciding structures, on 35 k-points, scaled to their own volume of CuAl2: PBEsol (480 eV, lengths × 1.0011) and RPBE (480 eV, lengths × 1.0199). Lengths, charges and moments are r²SCAN's. A route is a chain of hops that carries Cl on without end, at least partly along the named direction, and its migration barrier is its highest point over that defect's lowest form. A guest and its vacancy or extra atom travel together, within about half the cell's width, so routes on which they part are left out. Of the host's atoms only Cu was sent from site to site, so forms and routes with antisites weren't sought, though any that turned up count. They could raise or lower the barrier. Each migration barrier counts from the lowest state in its own cell, so where the interface binds the mover it can have a higher one than the crystal and still carry more.", "known_errors": "In random cases without a gap, a second search, twice as hard and on another potential, changed the easiest direction's value by 0.03 eV on average (2% of the mean value), and by over 0.1 eV in 4 of 32, and the other direction's by 0.02 eV on average (1% of the mean value), and by over 0.1 eV in 3 of 32. In tests, mostly of metals' grain boundaries, a new search in a cell of about twice the area changed the easiest direction's value by 0.15 eV on average (8% of the mean value), and by over 0.1 eV in 7 of 12, and the other direction's by 0.13 eV on average (6% of the mean value), and by over 0.1 eV in 3 of 11. One ordered boundary or interface at 0 K isn't a real one, which is more disordered and has many routes. ", "lab_check": "This sort missed its lab check, of activation energies along wires' interfaces. Differences between liners or caps were off by 0.39 eV, or 128% of their measured size. Real liners and caps are often amorphous, and ours are crystals.", "clean_interface": {"method": "r²SCAN", "surface_cells_of_wire_and_partner": [1, 4], "angle_between_their_shortest_lattice_vectors_deg": 0.0, "wire_strain_percent": 0, "partner_principal_strains_percent": [0.3, 0.3], "wire_thickness_A": 15.1, "partner_thickness_A": 8.5, "wire_atoms_in_a_full_layer": 12, "wire_atoms_added_at_the_interface": 0, "wires_outer_layers": [{"atoms": 8, "spacing_from_the_partners_first_layer_A": 2.02}, {"atoms": 4, "spacing_from_the_partners_first_layer_A": 3.23}], "pairs_across_the_interface": {"Al-N": {"shortest_A": 1.96, "within_2.3_A": {"pairs_per_nm2": 11.1, "mean_A": 1.96}}, "Al-Ti": {"shortest_A": 2.92, "within_3.37_A": {"pairs_per_nm2": 44.4, "mean_A": 2.97}}, "Cu-N": {"shortest_A": 3.82}, "Cu-Ti": {"shortest_A": 3.28, "within_3.5_A": {"pairs_per_nm2": 5.6, "mean_A": 3.28}}}, "work_of_separation_J_m2": 1.68, "work_of_adhesion_against_a_perfect_face_J_m2": 1.68, "work_of_parting_one_layer_within_the_wire_J_m2": 2.53, "found_by": "learned potentials' searches over translations and the number of the wire's formula units, with the lowest forms relaxed in r²SCAN. The orientation and termination were chosen, and the interface was kept sharp."}, "doubts": ["Some of these results are doubtful; see the notes after them."], "in_the_perfect_crystal": [{"defect": "Cl in place of Cu, with one Cu vacancy", "searched": {"PET-MAD": {"starts": 111, "forms": 48, "paths": 224}, "r²SCAN": {"forms": 7, "paths": 4, "further_tops_looked_at": 10}}, "forms": [{"form": "A", "Cl": {"neighbours_A": {"Al": [2.32, 2.51, 2.54]}, "next_atom_beyond_those_A": 2.87, "Voronoi_volume_A3": 19.0, "from_the_nearest_Cu_site_A": 2.43}, "antisites": ["Al on Cu, 2.4 Å from the empty site"], "atoms_between_sites": ["Cl"], "element_of_the_empty_site": "Cu", "emptiest_Cu_site_before_it_was_emptied": {"neighbours_A": {"Cu": [2.4, 2.4], "Al": [2.56, 2.56, 2.56, 2.56, 2.56, 2.56, 2.56, 2.56]}, "next_atom_beyond_those_A": 4.24, "Voronoi_volume_A3": 12.1}, "nearest_atom_to_that_site_now_A": 2.17, "Cl_to_that_A": 2.43, "host_atoms_well_off_their_sites": 1, "over_the_lowest_form_eV": {"r²SCAN": 0.0}}, {"form": "B", "Cl": {"neighbours_A": {"Al": [2.31, 2.52, 2.54]}, "next_atom_beyond_those_A": 2.89, "Voronoi_volume_A3": 19.3, "from_the_nearest_Cu_site_A": 2.42}, "antisites": ["Al on Cu, 4.9 Å from the empty site"], "atoms_between_sites": ["Cl"], "element_of_the_empty_site": "Cu", "emptiest_Cu_site_before_it_was_emptied": {"neighbours_A": {"Cu": [2.4, 2.4], "Al": [2.56, 2.56, 2.56, 2.56, 2.56, 2.56, 2.56, 2.56]}, "next_atom_beyond_those_A": 4.24, "Voronoi_volume_A3": 12.1}, "nearest_atom_to_that_site_now_A": 2.35, "Cl_to_that_A": 2.42, "host_atoms_well_off_their_sites": 1, "over_the_lowest_form_eV": {"r²SCAN": 0.06}}, {"form": "C", "Cl": {"neighbours_A": {"Cu": [2.49, 3.09], "Al": [2.49, 2.63, 2.82, 2.86, 3.11]}, "next_atom_beyond_those_A": 3.2, "Voronoi_volume_A3": 18.7, "from_the_nearest_Cu_site_A": 2.01}, "antisites": ["Al on Cu, 4.9 Å from the empty site"], "atoms_between_sites": ["Cl"], "element_of_the_empty_site": "Cu", "emptiest_Cu_site_before_it_was_emptied": {"neighbours_A": {"Cu": [2.4, 2.4], "Al": [2.56, 2.56, 2.56, 2.56, 2.56, 2.56, 2.56, 2.56]}, "next_atom_beyond_those_A": 4.24, "Voronoi_volume_A3": 12.1}, "nearest_atom_to_that_site_now_A": 0.13, "Cl_to_that_A": 3.33, "host_atoms_well_off_their_sites": 1, "over_the_lowest_form_eV": {"r²SCAN": 0.17}}, {"form": "D", "Cl": {"neighbours_A": {"Al": [2.39, 2.39, 2.41]}, "next_atom_beyond_those_A": 2.76, "Voronoi_volume_A3": 18.2, "from_the_nearest_Cu_site_A": 2.72}, "antisites": ["Al on Cu, 2.6 Å from the empty site", "Al on Cu, 4.2 Å from the empty site"], "atoms_between_sites": ["Cl"], "element_of_the_empty_site": "Al", "emptiest_Cu_site_before_it_was_emptied": {"neighbours_A": {"Cu": [2.4, 2.4], "Al": [2.56, 2.56, 2.56, 2.56, 2.56, 2.56, 2.56, 2.56]}, "next_atom_beyond_those_A": 4.24, "Voronoi_volume_A3": 12.1}, "nearest_atom_to_that_site_now_A": 0.16, "Cl_to_that_A": 2.72, "host_atoms_well_off_their_sites": 2, "over_the_lowest_form_eV": {"r²SCAN": 1.2}}], "main_hops": [{"hop": 1, "between_forms": ["D", "B"], "atoms_that_move_A": [["Al", 2.33], ["Al", 2.24]], "Al_at_the_top": {"neighbours_A": {"Cu": [2.34, 2.44], "Al": [2.66, 2.67, 2.74, 2.8, 2.82, 2.84, 2.91], "Cl": [2.81]}, "next_atom_beyond_those_A": 3.84, "Voronoi_volume_A3": 15.4}, "top_over_its_two_ends_eV": {"r²SCAN": [0.11, 1.24]}, "top_over_the_lowest_form_eV": {"r²SCAN": 1.3}}, {"hop": 2, "between_forms": ["one that isn't listed", "one that isn't listed"], "atoms_that_move_A": [["Cl", 2.91]], "Cl_at_the_top": {"neighbours_A": {"Al": [2.25, 2.25]}, "next_atom_beyond_those_A": 2.94, "Voronoi_volume_A3": 20.4}, "top_over_the_lowest_form_eV": {"r²SCAN": 1.32}}, {"hop": 3, "between_forms": ["D", "C"], "atoms_that_move_A": [["Al", 2.31], ["Cl", 1.73]], "Cl_at_the_top": {"neighbours_A": {"Al": [2.4, 2.41, 2.41]}, "next_atom_beyond_those_A": 2.77, "Voronoi_volume_A3": 18.4}, "top_over_its_two_ends_eV": {"r²SCAN": [0.17, 1.19]}, "top_over_the_lowest_form_eV": {"r²SCAN": 1.37}}], "lowest_route_in_any_direction": {"hops_in_a_repeat": 20, "repeat_A": 4.8, "highest_hop": 3, "migration_barrier_eV": {"r²SCAN": 1.37, "PBEsol": 1.33, "RPBE": 1.17}}}], "at_the_interface": [{"defect": "Cl in place of Cu, with one Cu vacancy", "searched": {"PET-MAD": {"starts": 226, "forms": 89, "paths": 365}, "r²SCAN": {"forms": 16, "paths": 14, "further_tops_looked_at": 5}}, "forms": [{"form": "A", "Cl": {"height_A": -1.54, "neighbours_A": {"Al": [2.42, 2.44]}, "next_atom_beyond_those_A": 2.82, "Voronoi_volume_A3": 21.1, "from_the_nearest_Cu_site_A": 2.08}, "antisites": ["Al on Cu, 4.2 Å from the empty site"], "atoms_between_sites": ["Cl"], "element_of_the_empty_site": "Cu", "emptiest_Cu_site_before_it_was_emptied": {"height_A": -2.22, "neighbours_A": {"Al": [2.44, 2.44, 2.44, 2.44, 2.67, 2.67, 2.67, 2.67], "Cu": [2.51]}, "next_atom_beyond_those_A": 3.28, "Voronoi_volume_A3": 13.1}, "nearest_atom_to_that_site_now_A": 0.09, "Cl_to_that_A": 2.79, "host_atoms_well_off_their_sites": 1, "over_the_lowest_form_eV": {"r²SCAN": 0.0}}, {"form": "B", "Cl": {"height_A": -1.83, "neighbours_A": {"Al": [2.34, 2.34]}, "next_atom_beyond_those_A": 3.02, "Voronoi_volume_A3": 21.4, "from_the_nearest_Cu_site_A": 2.45}, "antisites": ["Al on Cu, 2.7 Å from the empty site", "Al on Cu, 2.7 Å from the empty site"], "atoms_between_sites": ["Al", "Al", "Cl"], "element_of_the_empty_site": "Al", "emptiest_Cu_site_before_it_was_emptied": {"height_A": -2.22, "neighbours_A": {"Al": [2.44, 2.44, 2.44, 2.44, 2.67, 2.67, 2.67, 2.67], "Cu": [2.51]}, "next_atom_beyond_those_A": 3.28, "Voronoi_volume_A3": 13.1}, "nearest_atom_to_that_site_now_A": 0.21, "Cl_to_that_A": 2.47, "host_atoms_well_off_their_sites": 2, "over_the_lowest_form_eV": {"r²SCAN": 0.01}}, {"form": "C", "Cl": {"height_A": -1.33, "neighbours_A": {"Ti": [2.44], "Al": [2.46, 2.47, 2.64]}, "next_atom_beyond_those_A": 3.03, "Voronoi_volume_A3": 18.7, "from_the_nearest_Cu_site_A": 0.9}, "antisites": ["Al on Cu, 6.0 Å from the empty site"], "atoms_between_sites": ["Cl", "Cu"], "element_of_the_empty_site": "Cu", "emptiest_Cu_site_before_it_was_emptied": {"height_A": -2.22, "neighbours_A": {"Al": [2.44, 2.44, 2.44, 2.44, 2.67, 2.67, 2.67, 2.67], "Cu": [2.51]}, "next_atom_beyond_those_A": 3.28, "Voronoi_volume_A3": 13.1}, "nearest_atom_to_that_site_now_A": 2.01, "Cl_to_that_A": 4.25, "host_atoms_well_off_their_sites": 2, "over_the_lowest_form_eV": {"r²SCAN": 0.45}}], "main_hops": [{"hop": 1, "between_forms": ["one that isn't listed", "one that isn't listed"], "atoms_that_move_A": [["Cu", 3.04], ["Cl", 1.82], ["Al", 1.09]], "Cl_at_the_top": {"height_A": -1.33, "neighbours_A": {"Al": [2.32], "Ti": [2.47]}, "next_atom_beyond_those_A": 2.83, "Voronoi_volume_A3": 19.4}, "top_over_the_lowest_form_eV": {"r²SCAN": 1.61}}, {"hop": 2, "between_forms": ["C", "A"], "atoms_that_move_A": [["Cu", 3.18], ["Cl", 1.91]], "Cl_at_the_top": {"height_A": -1.79, "neighbours_A": {"Al": [2.32, 2.34]}, "next_atom_beyond_those_A": 2.7, "Voronoi_volume_A3": 20.3}, "top_over_its_two_ends_eV": {"r²SCAN": [1.22, 1.67]}, "top_over_the_lowest_form_eV": {"r²SCAN": 1.67}}], "lowest_route_along_[010]": {"hops_in_a_repeat": 40, "repeat_A": {"[010]": 6.0, "[-100]": 0.0}, "highest_hop": 2, "migration_barrier_eV": {"r²SCAN": 1.67, "PBEsol": 1.56, "RPBE": 1.38}}, "lowest_route_along_[-100]": {"hops_in_a_repeat": 22, "repeat_A": {"[010]": 0.0, "[-100]": 6.0}, "highest_hop": 2, "migration_barrier_eV": {"r²SCAN": 1.67, "PBEsol": 1.56, "RPBE": 1.38}}}], "result": {"in the perfect crystal": {"migration_barrier_eV": {"r²SCAN": 1.37, "PBEsol": 1.33, "RPBE": 1.17}}, "along [010]": {"migration_barrier_eV": {"r²SCAN": 1.67, "PBEsol": 1.56, "RPBE": 1.38}}, "along [-100]": {"migration_barrier_eV": {"r²SCAN": 1.67, "PBEsol": 1.56, "RPBE": 1.38}}, "segregation_energy_eV_negative_if_bound": {"r²SCAN": -0.53, "PBEsol": -0.4, "RPBE": -0.55}, "easiest_top_over_the_lowest_state_in_the_perfect_crystal_eV": {"r²SCAN": 1.14, "PBEsol": 1.16, "RPBE": 0.83}, "easiest_direction_less_the_perfect_crystal_eV": {"r²SCAN": 0.3, "PBEsol": 0.23, "RPBE": 0.21}, "agreement": "The methods agree on the sign. In r²SCAN, PBEsol and RPBE the migration barrier is higher along the interface. They span 0.09 eV, or 30% of the largest.", "with_the_segregation_energy_counted": {"about": "That difference plus the segregation energy is the change in the activation energy of the flux that this defect carries, while it's dilute and in equilibrium with the perfect crystal. A strongly bound one soon fills its sites, and then gains less. Another defect may carry more.", "easiest_direction_less_the_perfect_crystal_eV": {"r²SCAN": -0.22, "PBEsol": -0.17, "RPBE": -0.34}, "agreement": "The methods agree on the sign. In r²SCAN, PBEsol and RPBE that flux has a lower activation energy along the interface. They span 0.17 eV, or 50% of the largest."}, "log10_rates": {"about": "The common logarithm of (kT/h) exp(−E/kT), per second, with that migration barrier as E. The prefactor is assumed, and entropies and correlation are left out, so it may be off by a few powers of ten. It's for a defect that is already there.", "at_100_C": {"easiest direction": {"r²SCAN": -9.7, "PBEsol": -8.2, "RPBE": -5.7, "spread": 4.0}, "perfect crystal": {"r²SCAN": -5.6, "PBEsol": -5.1, "RPBE": -2.9, "spread": 2.7}}, "at_400_C": {"easiest direction": {"r²SCAN": 0.6, "PBEsol": 1.5, "RPBE": 2.8, "spread": 2.2}, "perfect crystal": {"r²SCAN": 2.9, "PBEsol": 3.2, "RPBE": 4.4, "spread": 1.5}}}}, "structures": {"of": "Cl in place of Cu, with one Cu vacancy, at the interface, relaxed in r²SCAN", "cell_A": [[6.0007, 6.0007, 0.0], [-6.0007, 6.0007, 0.0], [0.0, 0.0, 23.5933]], "interface_at_z_A": 11.8, "symbols": "Al Al Al Al Ti N Ti N Ti N Ti N Al Al Al Al Ti N Ti N Ti N Ti N Cu Cu Cu Cu Al Al Al Al Al Al Al Al Al Al Al Al Al Al Al Al Al Al Al Al Ti N Ti N Ti N Ti N Ti N Ti N Ti N Ti N Ti N Ti N Ti N Ti N Al Al Al Al Al Al Al Al Al Al Al Al Al Al Al Al Al Al Al Al Ti N Ti N Ti N Ti N Ti N Ti N Ti N Ti N Ti N Ti N Ti N Ti N Cu Cu Cu Cu Cu Cu Cu Cu Cu Cu Cu Cu Cu Cu Cu Cu Cu Cu Cl", "lowest_form_A": [[1.0, 2.01, 22.21], [5.01, 4.0, 22.21], [4.0, 1.0, 22.21], [2.01, 5.01, 22.21], [4.49, 1.49, 19.11], [3.0, 0.0, 19.08], [4.51, 4.49, 19.11], [3.0, 3.0, 19.1], [1.51, 4.51, 19.11], [0.0, 3.0, 19.08], [1.49, 1.51, 19.11], [0.0, 0.0, 19.1], [1.0, 8.01, 22.21], [5.01, 10.0, 22.21], [4.0, 7.0, 22.21], [2.01, 11.01, 22.21], [4.49, 7.49, 19.11], [3.0, 6.0, 19.08], [4.51, 10.49, 19.11], [3.0, 9.0, 19.1], [1.51, 10.51, 19.11], [0.0, 9.0, 19.08], [1.49, 7.51, 19.11], [0.0, 6.0, 19.1], [0.0, 0.0, 21.01], [3.0, 3.0, 21.01], [0.0, 6.0, 21.01], [3.0, 9.0, 21.01], [3.94, 5.07, 0.99], [2.03, 0.98, 1.01], [0.95, 3.98, 1.0], [5.04, 2.07, 0.99], [0.93, 2.09, 3.36], [5.02, 4.02, 3.4], [3.94, 1.01, 3.38], [2.03, 5.09, 3.36], [3.95, 5.1, 5.79], [2.05, 1.01, 5.77], [0.91, 4.04, 5.73], [5.01, 2.12, 5.78], [0.8, 2.33, 7.86], [4.93, 3.92, 8.11], [3.97, 1.08, 8.16], [2.06, 5.16, 8.04], [4.44, 4.31, 10.81], [-0.04, -0.02, 9.5], [1.79, 4.77, 10.7], [4.53, 1.61, 10.8], [2.94, 0.06, 12.86], [1.49, 4.47, 12.66], [2.95, 2.96, 12.87], [1.5, 1.48, 12.86], [0.07, 2.93, 12.88], [4.5, 1.48, 12.78], [0.02, 0.04, 12.85], [4.51, 4.49, 12.8], [1.51, 4.52, 14.86], [-0.0, 2.99, 14.87], [1.51, 1.48, 14.96], [0.0, -0.01, 14.9], [4.51, 1.48, 14.88], [3.01, -0.02, 14.9], [4.52, 4.48, 14.9], [3.01, 3.0, 14.91], [0.01, 3.0, 16.99], [4.5, 1.49, 17.05], [-0.0, 0.01, 17.02], [4.5, 4.5, 17.05], [3.0, -0.0, 17.01], [1.5, 4.5, 17.04], [3.0, 3.0, 17.02], [1.5, 1.5, 17.07], [3.94, 11.07, 0.99], [2.03, 6.98, 1.0], [0.94, 9.98, 1.01], [5.04, 8.07, 1.0], [0.93, 8.09, 3.38], [5.01, 10.01, 3.39], [3.94, 7.0, 3.4], [2.01, 11.09, 3.4], [3.94, 11.12, 5.79], [2.02, 7.01, 5.8], [0.91, 10.04, 5.84], [5.01, 8.15, 5.73], [0.91, 8.11, 8.16], [4.9, 10.15, 8.18], [3.92, 7.1, 8.06], [2.15, 11.15, 8.14], [4.2, 10.84, 10.72], [1.41, 7.59, 10.84], [1.47, 10.42, 10.84], [4.1, 7.2, 10.76], [3.02, 5.95, 12.89], [1.5, 10.5, 12.78], [3.06, 9.01, 12.85], [1.5, 7.5, 12.8], [-0.03, 9.01, 12.88], [4.51, 7.5, 12.67], [-0.01, 5.94, 12.82], [4.52, 10.48, 12.67], [1.51, 10.48, 14.88], [0.01, 8.99, 14.92], [1.49, 7.51, 14.88], [0.0, 5.99, 14.89], [4.47, 7.49, 14.86], [3.0, 6.0, 14.92], [4.49, 10.5, 14.85], [3.0, 8.99, 14.9], [-0.0, 9.0, 17.01], [4.5, 7.5, 17.04], [0.0, 5.98, 17.01], [4.51, 10.5, 17.03], [3.01, 5.99, 17.0], [1.51, 10.5, 17.04], [3.02, 9.0, 17.0], [1.5, 7.5, 17.04], [3.0, 3.01, 23.41], [-0.0, 0.01, 23.41], [-0.02, 0.03, 2.21], [2.99, 3.04, 2.2], [2.97, 3.06, 4.58], [-0.02, 0.07, 4.63], [0.01, 0.1, 7.08], [2.94, 3.07, 7.0], [2.99, 9.01, 23.42], [-0.0, 6.01, 23.4], [-0.02, 6.04, 2.2], [2.98, 9.04, 2.22], [2.95, 9.06, 4.62], [-0.02, 6.07, 4.59], [-0.03, 6.09, 7.01], [2.94, 9.09, 7.02], [2.99, 9.01, 9.57], [0.03, 6.03, 9.57], [1.1, 2.48, 10.26]], "top_of_the_easiest_route_A": [[1.0, 2.01, 22.21], [5.01, 4.0, 22.21], [4.0, 1.0, 22.21], [2.01, 5.01, 22.21], [4.49, 1.49, 19.11], [3.0, 0.0, 19.08], [4.51, 4.49, 19.11], [3.0, 3.0, 19.1], [1.51, 4.51, 19.11], [0.0, 3.0, 19.08], [1.49, 1.51, 19.11], [0.0, 0.0, 19.1], [1.0, 8.01, 22.21], [5.01, 10.0, 22.21], [4.0, 7.0, 22.21], [2.01, 11.01, 22.21], [4.49, 7.49, 19.11], [3.0, 6.0, 19.08], [4.51, 10.49, 19.11], [3.0, 9.0, 19.1], [1.51, 10.51, 19.11], [0.0, 9.0, 19.08], [1.49, 7.51, 19.11], [0.0, 6.0, 19.1], [0.0, 0.0, 21.01], [3.0, 3.0, 21.01], [0.0, 6.0, 21.01], [3.0, 9.0, 21.01], [3.98, 5.06, 0.99], [2.06, 0.96, 0.98], [0.96, 3.96, 0.98], [5.07, 2.05, 0.96], [1.0, 2.04, 3.38], [5.08, 3.98, 3.36], [3.99, 0.96, 3.33], [2.08, 5.05, 3.32], [4.0, 5.07, 5.79], [2.1, 0.98, 5.77], [1.03, 4.01, 5.76], [5.11, 2.05, 5.63], [1.16, 2.15, 8.13], [5.23, 3.68, 7.83], [3.96, 1.02, 8.03], [2.02, 5.04, 8.15], [6.02, 6.04, 9.48], [1.48, 1.73, 10.84], [1.37, 4.49, 10.77], [4.04, 1.13, 10.82], [2.97, 0.01, 12.94], [1.51, 4.51, 12.79], [3.03, 3.03, 12.87], [1.46, 1.5, 12.82], [0.02, 3.01, 12.88], [4.47, 1.5, 12.75], [-0.04, -0.06, 12.86], [4.49, 4.5, 12.83], [1.49, 4.51, 14.89], [-0.01, 3.0, 14.92], [1.47, 1.51, 14.91], [-0.01, -0.0, 14.9], [4.48, 1.48, 14.89], [2.99, -0.0, 14.95], [4.48, 4.51, 14.95], [2.99, 3.0, 14.92], [-0.0, 3.0, 17.02], [4.5, 1.5, 17.05], [-0.0, -0.01, 17.02], [4.5, 4.5, 17.06], [2.99, 0.0, 17.01], [1.5, 4.5, 17.05], [3.01, 3.0, 17.02], [1.49, 1.5, 17.05], [3.98, 11.05, 0.97], [2.07, 6.96, 0.97], [0.98, 9.97, 1.0], [5.07, 8.05, 0.99], [1.01, 8.06, 3.34], [5.1, 9.98, 3.34], [4.03, 6.98, 3.39], [2.09, 11.06, 3.37], [4.04, 11.11, 5.75], [2.14, 6.94, 5.64], [1.05, 9.94, 5.73], [5.18, 8.07, 5.79], [1.34, 8.01, 7.91], [5.2, 10.06, 8.14], [3.92, 6.99, 8.07], [2.18, 11.06, 8.04], [4.66, 10.48, 10.85], [1.74, 7.25, 10.72], [1.93, 10.84, 10.76], [4.51, 7.63, 10.84], [3.03, 5.94, 12.86], [1.48, 10.5, 12.66], [2.95, 9.0, 12.85], [1.49, 7.51, 12.72], [-0.07, 9.02, 12.86], [4.49, 7.5, 12.78], [-0.01, 6.04, 12.83], [4.48, 10.49, 12.84], [1.51, 10.5, 14.86], [-0.01, 8.99, 14.86], [1.5, 7.49, 14.87], [-0.01, 6.0, 14.9], [4.49, 7.51, 14.88], [2.99, 6.01, 14.9], [4.51, 10.49, 14.91], [2.99, 9.0, 14.9], [-0.0, 9.0, 17.0], [4.49, 7.5, 17.05], [-0.0, 6.01, 17.02], [4.5, 10.5, 17.05], [3.0, 6.0, 17.01], [1.5, 10.5, 17.04], [2.98, 9.0, 17.02], [1.49, 7.5, 17.04], [3.01, 3.01, 23.4], [0.01, 0.0, 23.41], [0.03, 0.01, 2.21], [3.03, 3.01, 2.17], [3.04, 3.02, 4.53], [0.06, 0.0, 4.62], [0.05, -0.02, 7.07], [3.07, 3.05, 6.92], [3.01, 9.01, 23.4], [0.01, 6.0, 23.39], [0.03, 6.01, 2.16], [3.04, 9.01, 2.18], [3.09, 9.02, 4.56], [0.06, 6.0, 4.54], [0.07, 6.07, 6.98], [3.21, 9.08, 6.95], [3.11, 9.1, 9.53], [-0.24, 7.8, 9.5], [4.65, 4.21, 10.01]]}, "notes_on_the_results": {"doubts": ["For Cl in place of Cu, with one Cu vacancy, at the interface: its lowest form has an atom on another element's site, and might come apart. Such forms weren't sought systematically, so other cells may have one that was missed. In r²SCAN, at the relaxations' settings, it lies 0.43 eV under the lowest relaxed form with none, from which its barriers would be that much lower.", "For Cl in place of Cu, with one Cu vacancy, at the interface: its route along [010] passes a form with an atom on another element's site, and such routes weren't sought systematically.", "For Cl in place of Cu, with one Cu vacancy, at the interface: its route along [-100] passes a form with an atom on another element's site, and such routes weren't sought systematically.", "For Cl in place of Cu, with one Cu vacancy, in the perfect crystal: its lowest form has an atom on another element's site, and might come apart. Such forms weren't sought systematically, so other cells may have one that was missed. The relaxed hops of its routes don't pass that form, so its barriers assume equilibrium between the forms, and leaving it may take more.", "For Cl in place of Cu, with one Cu vacancy, in the perfect crystal: its route in any direction passes a form with an atom on another element's site, and such routes weren't sought systematically.", "At the interface a lone Cu vacancy's lowest route passes through antisites in r²SCAN. Those weren't sought systematically beside the guest, so the guest's barrier may be too high, and its values don't compare with that vacancy's."]}, "run_times": ["search for forms and paths on the learned potential PET-MAD (135 atoms): 3,599 s on 16 vCPUs (Intel Xeon).", "r²SCAN relaxations of forms, paths and saddles in the DFT code, 10 runs (135 atoms): 12 to 153 s each on one H100.", "force constants on the learned potential PET-MAD, from which DFT's optimiser starts, 6 runs (135 atoms): 75 to 260 s each on 8 vCPUs (AMD EPYC, Intel Xeon).", "search for forms and paths on the learned potential PET-MAD, 12 runs (95 to 135 atoms): 2 to 2,061 s each on 8 vCPUs (AMD EPYC, Intel Xeon).", "r²SCAN single point, with a search for lower electronic states, in the DFT code, 5 runs (135 atoms): 36 to 48 s each on one H100.", "PBEsol stresses of the perfect crystal, for its lattice, in the DFT code (6 atoms): 51 s on 16 vCPUs (AMD EPYC).", "PBEsol single point, with a search for lower electronic states, in the DFT code, 3 runs (135 atoms): 22 to 31 s each on one H100.", "RPBE stresses of the perfect crystal, for its lattice, in the DFT code (6 atoms): 49 s on 16 vCPUs (AMD EPYC).", "RPBE single point, with a search for lower electronic states, in the DFT code, 3 runs (135 atoms): 22 to 46 s each on one H100.", "r²SCAN single point, with a search for lower electronic states, in the DFT code (136 atoms): 39 s on one H200.", "PBEsol single point, with a search for lower electronic states, in the DFT code (136 atoms): 20 s on one H200.", "RPBE single point, with a search for lower electronic states, in the DFT code (136 atoms): 23 s on one H200.", "r²SCAN relaxations of forms, paths and saddles in the DFT code, 10 runs (95 atoms): 232 to 600 s each on 8 vCPUs (AMD EPYC 9755).", "r²SCAN single point, with a search for lower electronic states, in the DFT code, 8 runs (95 to 96 atoms): 450 to 665 s each on 8 vCPUs (AMD EPYC, AMD EPYC 9755).", "PBEsol single point, with a search for lower electronic states, in the DFT code, 4 runs (95 to 96 atoms): 228 to 275 s each on 8 vCPUs (AMD EPYC, AMD EPYC 9755).", "RPBE single point, with a search for lower electronic states, in the DFT code, 4 runs (95 to 96 atoms): 194 to 302 s each on 8 vCPUs (AMD EPYC, AMD EPYC 9755)."]}